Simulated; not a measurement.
{"formula": "Ca3(BO3)2", "space_group": "R-3c", "property": "point defect", "of": {"defect": "Li on Ca's site"}, "method": {"name": "r²SCAN supercell at one k-point, searched from several starting structures in PBEsol, corrected for its size, and set against HSE06's band edges", "program": "VASP 6.6.1, with our DFT code for the band edges and the permittivity, and pydefect 0.10.1 for the correction", "known_error": "Twenty-four acceptors' levels were 0.26 eV from measured ones on average, and mostly too deep, and localised holes were up to 0.8 eV too deep; formation energies were 0.5 eV off for Schottky and Frenkel pairs, nearly all in halides, and a like calculation of neutral oxygen vacancies was 0.8 eV off."}, "notes": ["Charges from +1 to −1 were calculated, in a supercell of 88 atoms whose images lie 10.7 Å apart. There, at one mean-value k-point, away from Γ, VASP relaxed eight defect structures with PBEsol, and then, with r²SCAN, the best at each charge that the defect held. A relaxation stops, often at its first step in the second functional, once it is predicted to gain under 4 meV more in the first or 8 meV in the second, and that gain is counted. One that runs out of steps may have up to 50 meV left. The size correction (after Kumagai and Oba) uses a static permittivity of 9.1 to 12.4 by axis.", "The remaining notes are on the crystal's structure and ground state.", "The gap in r²SCAN is typically 20 to 30% too narrow, by our tests."], "caution": "Some of these results are doubtful; see the notes after them.", "values": {"host_band_gap_eV": 6.75, "stable_charges": [0, -1], "further_charges_may_be_stable": true, "transition_levels": [{"charges": "0/-1", "above_valence_band_eV": 1.56, "below_conduction_band_eV": 5.19, "kind": "hole localised at the defect"}], "formation_energy_with_fermi_level_at_valence_band_top_eV": {"0": 1.47, "-1": 3.03}, "formation_energy_with_fermi_level_in_mid_gap_eV": -0.34, "growth_for_these_energies": {"favours_the_defect": "most", "chemical_potentials_from_elements_at_0_K_eV": {"Li": -2.88, "Ca": -5.89}, "in_equilibrium_with": ["O₂ gas at 1000 K and 1 bar", "solid LiBO₂ from the Materials Project", "solid LiCaBO₃ from the Materials Project"]}, "unpaired_electrons": {"0": 1, "-1": 0}, "capture_of_a_carrier": {"charge_before": 0, "captures": "electron", "zero_phonon_line_eV": 5.19, "relaxation_energy_eV": 1.31, "mean_phonon_energy_meV": 83, "huang_rhys_factor": 15.9, "classical_barrier_to_nonradiative_capture_eV": 2.86, "emission_peak_if_radiative_eV": 3.88, "emission_width_at_300_K_eV": 0.81}}, "structure": {"cell": {"a": 8.624, "c": 11.773}, "sites": [["Ca", "18e", 0.3586, 0, 0.25], ["B", "12c", 0, 0, 0.1174], ["O", "36f", 0.0129, 0.1663, 0.385]], "relaxed_in": "r²SCAN", "starting_structure": "a measured one from the Crystallography Open Database"}, "ground_state": {"method": "r²SCAN", "program": "our DFT code", "energy_above_hull_meV_per_atom": 0, "magnetic_order": "none"}, "notes_on_the_results": {"notes": ["Aligned by the mean electrostatic potential, HSE06's valence-band top lies 0.81 eV below r²SCAN's, and its conduction-band bottom 0.28 eV above r²SCAN's, whose gap is 5.66 eV with the supercell's settings. Unless it is said below, a deep level stays put while those edges move, so its depth changes by that edge's shift.", "At the level (0/−1) the hole is localised on a single O (one with 1 B and 3 Ca neighbours). Its energy is taken from the orbital that it empties, in the distorted cell with that orbital filled, since r²SCAN would spread it out, and moves with the valence-band top from r²SCAN to HSE06. It isn't known whether the defect can turn positive, since no starting structure put a second hole into the first one's distortion.", "At a charge of −1, it has 4 O at 1.98 to 2.39 Å and 1 B at 2.96 Å, where Ca had 8 O at 2.34 to 2.72 Å and 2 B at 2.80 Å (of which 1 B is now 3.00 Å away and 4 O are now 2.86 to 3.14 Å away), and lies 0.5 Å off the site. At a charge of 0 the defect has the localised hole. 60% of its orbital is on one O, with 29% in all on two more O nearby. The first O's bond to B, of 1.37 Å, lengthens by 0.02 Å, and its 3 bonds to Ca, of 2.30 to 2.46 Å, lengthen by between 0.11 and 0.22 Å.", "At a charge of 0 the defect can capture an electron from the conduction-band bottom, which frees 5.19 eV. The atoms then move, by 3.1 amu^½ Å in mass-weighted distance, and give 1.31 eV to phonons, so the emission peaks at 3.88 eV. Of that relaxation, 0.41 eV is the correction for the cell's size, mostly for the ions' polarisation beyond it. The motion and its forces are only those within the cell. By the forces that set off that motion, the phonons' mean energy is 83 meV, and so the Huang–Rhys factor is 16. That makes the band 0.78 eV wide at half its height in the cold, and 0.81 eV at 300 K. The two states' parabolas cross 2.9 eV up, which is the classical barrier to capture without light. Any error in HSE06's gap passes into these energies. Stiff modes rule the phonons' mean energy, so the Huang–Rhys factor is a lower bound. The electron is taken from its band's edge, though by this method it first traps itself in this crystal, by perhaps 0.93 eV, which would lower the zero-phonon line by as much. In our tests in GaN, this method's emission peaks were 0.15 to 0.9 eV too low.", "By this method a hole also traps itself in the perfect crystal, by 0.70 eV, so no more than the rest of its depth binds it to the defect.", "O₂ is taken as no richer than at 1000 K and 1 bar, and all else is at 0 K. With the Fermi level less than 3.72 eV below the conduction-band bottom its energy is below zero, so it would form until it had pushed the Fermi level back.", "Only the nearest neighbours are listed, so longer bonds may be left out. HSE06 often makes so wide a gap too narrow, by a few tenths of an eV or, in the widest, by over 2 eV, so levels may lie further from one edge or both than is given, and one just inside the true gap may be missed. The edges' error also passes into the formation energies of charged states, and of those with a shallow or localised carrier.", "The remaining notes are on the crystal's structure and ground state.", "Learned potentials relaxed some other structures of this formula and put them higher, and DFT didn't calculate them, so one may still be lower."]}, "run_times": {"this_property": ["Our DFT code, r²SCAN single point (22 atoms, 50 k-points): 4 s on 4 vCPUs (AMD EPYC 9R45).", "Our DFT code, HSE06 single point with band energies (22 atoms, 3×3×3 k-mesh, bands at 1 k-point): 49 s on 16 vCPUs (AMD EPYC).", "Our DFT code, r²SCAN single point with band energies (22 atoms, 108 k-points, bands at 4 k-points): 10 s on 4 vCPUs (AMD EPYC).", "Our DFT code, r²SCAN DFPT Γ-point phonons, permittivity and Born charges with their ground state (22 atoms, 50 k-points, further k-points of its own for the field's response): 35 s on 16 vCPUs (AMD EPYC).", "pydefect, finite-size charge corrections, 15 runs: 2 to 4 s each on 4 vCPUs, summing to 35 s.", "Its runs, timed or not, include those on the perfect crystal, and any on an element, but not those behind its hull of competing phases."]}}